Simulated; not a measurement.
{"formula": "CrPdAl2", "space_group": "P4/mmm", "property": "electric field gradients and quadrupole couplings", "method": {"name": "r²SCAN", "program": "our DFT code", "known_error": "In our tests on 74 crystals, none a known magnet or with a U, 83 quadrupole couplings lay typically 10% from the measured ones, but small ones can be far off, and in four salts with nearly degenerate d orbitals Fe's Mössbauer splittings were mostly 1.6 to 3 times too large."}, "notes": ["The gradients are for atoms at rest. Vzz is the tensor's principal value of largest size. A coupling is the size of eQVzz/h, for the isotope's tabulated quadrupole moment Q (Stone, IAEA, INDC(NDS)-0833, 2021).", "The gradient at Pd is what is left of large parts that cancel. In our repeats of gradients over 0.3 × 10²¹ V/m² that passed our other checks, our DFT code's and VASP's sizes differed by over a quarter at 3 of 36 sites of Pd and 12 of 55 of Pt.", "The gradients are those of the magnetic state, whose order, uneven filling of the orbitals or slight distortion can give a site a gradient or an asymmetry that the structure's symmetry forbids. Where it makes a site's atoms differ, the largest is given. An NQR line leaves out the hyperfine field of that order, which would split it.", "The remaining notes are on the crystal's structure and ground state.", "r²SCAN puts the magnetic metals Cr, Fe and Co too low in energy beside many of their compounds, so one that has been made can seem unstable, most of all where that element is among its competing phases.", "r²SCAN can give a metal moments that are too large, or that the real one lacks, and can choose the wrong order."], "caution": "Some of these results are doubtful; see the notes after them.", "structure": {"cell": {"a": 3.096, "c": 6.025}, "sites": [["Cr", "1a", 0, 0, 0], ["Pd", "1b", 0, 0, 0.5], ["Al", "2h", 0.5, 0.5, 0.2576]], "relaxed_in": "r²SCAN", "starting_structure": "a calculated one from the Alexandria database"}, "values": {"sites": {"Cr": {"Vzz_1e21_V_per_m2": 1.28, "asymmetry": 0.0, "isotope": "53Cr", "quadrupole_coupling_size_MHz": 4.66, "highest_NQR_line_MHz": 2.33}, "Pd": {"Vzz_1e21_V_per_m2": -0.83, "asymmetry": 0.0, "isotope": "105Pd", "quadrupole_coupling_size_MHz": 13.3, "highest_NQR_line_MHz": 3.98}, "Al": {"Vzz_1e21_V_per_m2": 0.12, "asymmetry": 0.0, "Vzz_axis": "along c (towards a neighbouring Al)", "isotope": "27Al", "quadrupole_coupling_size_MHz": 0.431, "highest_NQR_line_MHz": 0.129}}}, "ground_state": {"method": "r²SCAN", "program": "our DFT code", "energy_above_hull_meV_per_atom": 59, "magnetic_order": "antiferromagnetic"}, "notes_on_the_results": {"notes": ["By Löwdin's projections, Al's p orbital along the axis of Vzz holds 0.77 electrons, and the two across it 0.79 each on average. These counts move charge from anions to cations, so they compare only between sites with like neighbours, and to about 0.03 electron. In our tests an imbalance of under 0.2 electron followed the gradient poorly.", "At Cr and Pd, a coarser mesh of k-points may change the gradient by up to a quarter, or by 0.04 × 10²¹ V/m² where it is small."]}, "run_times": {"this_property": ["Our DFT code, r²SCAN single point with electric field gradients, 2 runs (8 atoms, spin-polarised): 12 s (4,000 k-points) and 13 s (1,728 k-points) on 16 vCPUs.", "Our DFT code, r²SCAN single point (8 atoms, 800 k-points, spin-polarised): 46 s on 4 vCPUs (Intel Xeon).", "Together these used 9.7 vCPU-minutes."]}}